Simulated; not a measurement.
{"formula": "Rb2Gd2TeS3", "space_group": "P3m1", "property": "relaxed structure and formation energy", "method": {"name": "r²SCAN+rVV10", "program": "dft"}, "notes": ["A learned potential took the relaxation's first steps, and DFT finished it. No distortion of lower symmetry was looked for, except any that an order of spins or orbitals brings, so the crystal may be unstable against one.", "The values with spin–orbit coupling rest on a further run, with no atom moved and the spins started along c. All the others leave it out.", "The hull is built from a list of measured and predicted phases of these elements, in the same method. Most of those were relaxed by a learned potential and then loosely by DFT, which in a few left the potential's cell as it was.", "A label such as Rb1 counts that element's sites, in the structure's order.", "Our list of phases has no other structure of this formula, so none was compared.", "Its gap is called direct or indirect in the zone of the magnetic cell, which is twice as large as the crystal's primitive cell and folds its bands.", "The gap in r²SCAN+rVV10 is typically 20 to 30% too narrow, by our tests.", "With spin–orbit coupling a gap in r²SCAN+rVV10 is usually too narrow, so it needn't be nearer the real one than the gap without.", "r²SCAN+rVV10 can choose the wrong magnetic order, or give one to a crystal that really has none."], "caution": "Some of these results are doubtful; see the notes after them.", "values": {"formation_energy_eV_per_atom": -1.985, "energy_above_hull_meV_per_atom": 27, "cohesive_energy_eV_per_atom": 4.73, "band_gap_eV": 1.38, "gap_is_direct": true, "least_direct_gap_eV": 1.38, "density_g_per_cm3": 4.95, "volume_Å3_per_atom": 29.74, "magnetic_order": "antiferromagnetic", "kind_of_order_is_decided_in_this_method": false, "net_moment_μB_per_formula_unit": 0.0, "formation_energy_with_spin_orbit_eV_per_atom": -1.983, "band_gap_with_spin_orbit_eV": 1.16, "dimensions_of_bonding": 3, "is_polar": true, "nearest_neighbours_Å": {"Gd–S": 2.8, "Gd–Te": 3.07, "Rb–S": 3.33}, "neighbours": {"Rb1": "6 S (3 at 3.33 and 3 at 3.34 Å) [RbS₆ trigonal prism]", "Rb2": "3 S at 3.34 Å and 3 Te at 3.55 Å [RbS₃Te₃ trigonal prism]", "Gd1": "6 S (3 at 2.81 and 3 at 2.82 Å) [GdS₆ octahedron, angles 84 to 96°]", "Gd2": "3 S at 2.80 Å and 3 Te at 3.07 Å [GdS₃Te₃ octahedron, angles 86 to 97°]", "Te": "3 Gd at 3.07 Å and 3 Rb at 3.55 Å", "S1, S2 and S3": "3 Gd at 2.80 to 2.82 Å and 3 Rb at 3.33 to 3.34 Å"}, "lowest_mixture_of_other_formulas": [{"formula": "RbGdS2", "space_group": "R-3m", "share_of_atoms": 0.75, "formation_energy_eV_per_atom": -2.139, "structure_is_from": "the Materials Project"}, {"formula": "RbGdTe2", "space_group": "R-3m", "share_of_atoms": 0.25, "formation_energy_eV_per_atom": -1.633, "structure_is_by_analogy": true}], "energy_above_that_mixture_meV_per_atom": 27}, "structure": {"cell": {"a": 4.179, "c": 15.727}, "sites": [["Rb", "1a", 0, 0, 0], ["Rb", "1b", "1/3", "2/3", 0.4772], ["Gd", "1c", "2/3", "1/3", 0.2385], ["Gd", "1c", "2/3", "1/3", 0.7626], ["Te", "1a", 0, 0, 0.6424], ["S", "1a", 0, 0, 0.3306], ["S", "1b", "1/3", "2/3", 0.1461], ["S", "1b", "1/3", "2/3", 0.8528]], "relaxed_in": "r²SCAN+rVV10", "before_relaxation": {"source": "a calculated one from the Open Quantum Materials Database", "space_group": "P3m1", "cell": {"a": 4.202, "c": 15.882}, "sites": [["Rb", "1a", 0, 0, 0], ["Rb", "1b", "1/3", "2/3", 0.4769], ["Gd", "1c", "2/3", "1/3", 0.2386], ["Gd", "1c", "2/3", "1/3", 0.7623], ["Te", "1a", 0, 0, 0.6426], ["S", "1a", 0, 0, 0.3298], ["S", "1b", "1/3", "2/3", 0.1471], ["S", "1b", "1/3", "2/3", 0.8515]]}}, "notes_on_the_results": {"notes": ["Through its 6 S, Gd1 shares edges with 6 Gd. Through its 3 Te and 3 S, Gd2 shares edges with 6 Gd. That count leaves out Rb.", "The formation energy is relative to bcc Rb, ferromagnetic hcp Gd, trigonal Te and orthorhombic S₈.", "The magnetic order is undecided, since the lowest states are too close to rank with confidence.", "The gap depends on the order: in r²SCAN+rVV10 and on the same k-points, another state, with a net moment of 7.0 μB per formula unit, has a gap that is 0.23 eV narrower."], "on_the_method": {"known_error": "On compounds with a large volume per atom in our tests, it missed measured formation enthalpies by 0.06 eV per atom and volumes by 1.7% on average. Its competing phases and elements may have used any of our builds. Put on one zero, their energies agreed within 0.13 meV per atom in nine of ten, but about one magnetic run in fifty ended in another state."}}, "run_times": {"relaxation_and_ground_state": ["The learned potential PET-OMat, first guess at the structure, which DFT may not use (8 atoms): 9 s on 4 vCPUs (AMD EPYC).", "r²SCAN+rVV10 single point, 7 runs (spin-polarised): from 14 s (8 atoms, 72 k-points, light settings) to 31 s (8 atoms, 72 k-points) on 4 vCPUs (Intel Xeon), summing to 2.7 min.", "r²SCAN+rVV10 single point, 9 runs (spin-polarised): from 9 s (16 atoms, 36 k-points, light settings) to 97 s (32 atoms, 72 k-points) on 16 vCPUs (Intel Xeon), summing to 4.3 min.", "r²SCAN+rVV10 relaxation (8 atoms, 72 k-points, spin-polarised, 5 steps): 16 s on 16 vCPUs (Intel Xeon).", "r²SCAN+rVV10 single point with band energies, 3 runs (16 atoms, spin-polarised): from 9 s (12 k-points, bands at 11 k-points) to 47 s (144 k-points, bands at 55 k-points) on 16 vCPUs (Intel Xeon), summing to 94 s.", "r²SCAN+rVV10+SOC single point with band energies, 2 runs (16 atoms, 12 k-points): 29 s (with a search for the band edges over many further k-points) and 41 s (bands at 11 k-points) on 16 vCPUs (Intel Xeon).", "Together these used 2.1 vCPU-hours."]}}